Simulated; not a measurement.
{"formula": "Ag2Au2Sn", "space_group": "P4/mbm", "property": "Mössbauer parameters", "of": {"nucleus": "119Sn"}, "method": {"name": "r²SCAN", "program": "dft", "known_error": "In our tests its isomer shifts missed 27 measured ones by 0.12 mm/s on average, and its splittings were typically a quarter off, and too large for tin(II)."}, "notes": ["The parameters are for atoms at rest. Velocities are for the γ ray of 23.87 keV. The splitting has the sign of eQVzz, for the excited level's tabulated quadrupole moment Q of −132 mb (Stone, IAEA, INDC(NDS)-0833, 2021).", "The isomer shift is against CaSnO₃ or SnO₂, from the density at the nucleus by a straight line that is fitted to the measured shifts of 27 sites. How well it ranks similar crystals hasn't been tested.", "Spin–orbit coupling is left out, which can move the gradients at and beside Au and Sn. In our tests it moved some heavy elements' by next to nothing, and Bi's in Bi₂Se₃ by over half."], "structure": {"cell": {"a": 7.442, "c": 3.532}, "sites": [["Ag", "4g", 0.1566, 0.6566, 0], ["Au", "4h", 0.3603, 0.8603, 0.5], ["Sn", "2b", 0, 0, 0.5]], "relaxed_in": "r²SCAN", "starting_structure": "a calculated one from the Alexandria database"}, "values": {"sites": {"Sn": {"isomer_shift_mm_per_s": 2.47, "quadrupole_splitting_mm_per_s": -0.74, "Vzz_1e21_V_per_m2": 8.96, "asymmetry": 0, "Vzz_axis": "along c"}}}, "ground_state": {"method": "r²SCAN", "program": "dft", "energy_above_hull_meV_per_atom": 90, "magnetic_order": "none"}, "notes_on_the_results": {"notes": ["By Löwdin's projections, Sn's valence shell holds 1.73 s and 2.83 p electrons, of which the p orbital along the axis of Vzz holds 0.84 electrons, and the two across it 1.00 each on average. These counts move charge from anions to cations, so they compare only between sites with like neighbours, and to about 0.03 electron. In our tests an imbalance of under 0.2 electron followed the gradient poorly. In a few test crystals an s electron was worth about +3.6 mm/s of shift, and a p electron −0.4."]}, "run_times": {"this_property": ["r²SCAN single point with electric field gradients, 2 runs (10 atoms): 18 s (980 k-points) and 28 s (2,106 k-points) on 16 vCPUs (Intel Xeon).", "r²SCAN single point (10 atoms, 448 k-points): 56 s on 4 vCPUs (Intel Xeon).", "Together these used 16 vCPU-minutes."]}}